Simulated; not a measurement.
{"formula": "Cu2HgSnSe4", "space_group": "I-42m", "property": "Seebeck coefficient against doping and temperature", "of": {"carriers": "holes"}, "method": {"name": "Boltzmann equation at a constant relaxation time, on HSE06's bands with spin–orbit coupling, as our own script fitted them to its levels and r²SCAN's", "program": "The DFT code and BoltzTraP2 26.3.1", "known_error": "In our tests on five undoped semimetals at 300 K, it had the wrong sign in two, and missed the measured coefficients by 8 to 79 μV/K, while it gave another, Fe₂VAl, a false gap of about 1 eV. In our tests on 16 doped crystals with gaps under 1 eV in r²SCAN, it missed 66 measured coefficients by 20 μV/K in the median, and nine in ten by under 70."}, "notes": ["BoltzTraP2 interpolated the bands from 145 k-points that symmetry leaves distinct, and misses further points near the edges by about 2 meV.", "The undoped values hang on the gap, and the coefficient above all on the assumption that electrons and holes have the same relaxation time. At 300 K they hold only for a perfect crystal, since a real one's defects can outnumber so few carriers.", "Each mass is that of one parabolic band with as many holes and the same conductivity or Seebeck coefficient. Those are of the holes alone, and count the undoped crystal's own among them.", "The values without an axis are for grains of all orientations side by side.", "While one sign of carrier conducts, the coefficient depends on how the relaxation time changes with energy, and not on its length. The second set of values has scattering in proportion to the density of states, which in doped crystals missed measurements by more, nearly always falling short, and sometimes had the wrong sign.", "Doping only moves the Fermi level in the static crystal's bands, which is crude at 10²¹ per cm³. Phonon drag and polarons are left out, and whether the crystal can be so doped or so heated isn't calculated.", "The remaining notes are on the crystal's structure and ground state.", "r²SCAN puts Cu's and Ag's filled d levels too high, so such a compound's gap is typically 0.6 to 1.1 eV too narrow, and can close."], "caution": "Some of these results are doubtful; see the notes after them.", "values": {"seebeck_coefficient_microvolt_per_K": null}, "structure": {"cell": {"a": 5.865, "c": 11.481}, "sites": [["Cu", "4d", 0, 0.5, 0.25], ["Hg", "2a", 0, 0, 0], ["Sn", "2b", 0, 0, 0.5], ["Se", "8i", 0.2426, 0.2426, 0.3582]], "relaxed_in": "r²SCAN", "starting_structure": "a measured one from the Crystallography Open Database"}, "ground_state": {"method": "r²SCAN", "program": "dft", "energy_above_hull_meV_per_atom": 0, "magnetic_order": "none"}, "notes_on_the_results": {"notes": ["The fit to HSE06's levels misses by more than our check allows. So the figures are only a guide, and aren't counted as this crystal's values.", "The bands are r²SCAN's, corrected by a fit to HSE06's own levels at 59 k-points. Near the edges the fit misses a point that is left out of it by about 33 meV, on average.", "The bands have a gap of 0.27 eV, against next to no gap or overlap in r²SCAN with spin–orbit coupling. HSE06 was made self-consistent on a thin k-mesh, which can widen a narrow gap by about 0.05 eV.", "Within 0.3 eV of their top, the valence bands have maxima at Γ (one valley), at a point near k = (0.04, 0, 0.01) (one valley, with one spin, 0.09 eV lower) and at Γ (one valley, 0.22 eV lower). Here k is in the reciprocal axes of the conventional cell. Near the valence band's top the fit misses one of HSE06's own levels by 105 meV, so a valley there may be only the fit's, and the holes' masses and coefficients may be well off. Valleys with a barrier of under 15 meV between them count as one. Where the coupling parts the spins, a valley that is named for a point may lie beside it.", "If the real crystal has a gap, even HSE06 may leave it too narrow or closed, since the structure was relaxed without one, which can move the bonds that set it.", "The undoped crystal's own electrons and holes change the coefficient by 10 μV/K or more up to 10¹⁹ per cm³ at 600 K and up to 10¹⁹ at 900 K, and the second set's often at heavier doping and lower temperature too. Those values, of which some even have their sign reversed, hang on the gap, and on giving electrons and holes the same relaxation time.", "The highest power factor is sought among the dopings of 10¹⁷ to 10²¹ per cm³ that give the coefficient the carriers' own sign, and leave the Fermi level within 0.5 eV of the gap. At 900 K it is still rising at one of those limits."]}, "run_times": {"this_property": ["r²SCAN+SOC single point with band energies, 6 runs (8 atoms, 245 k-points): from 28 s (bands at 13 k-points) to 2.5 min (bands at 88 k-points) on 16 vCPUs (AMD EPYC), summing to 6.4 min.", "Gaussian-process model of a hybrid's correction to the bands, 5 runs: 1 to 2 s each on 4 vCPUs (AMD EPYC), summing to 9 s.", "HSE06+SOC single point with band energies, 4 runs (8 atoms, 16 k-points, light settings): from 4.3 min (bands at 12 k-points) to 12 min (bands at 18 k-points) on 16 vCPUs (AMD EPYC), summing to 30 min.", "BoltzTraP2, band interpolation and Boltzmann transport (8 atoms, 8 bands, 145 irreducible k-points): 10 s on 4 vCPUs (AMD EPYC).", "BoltzTraP2, band interpolation and search for valleys (8 atoms, 8 bands, 145 irreducible k-points): 11 s on 4 vCPUs (AMD EPYC).", "Together these used 9.8 vCPU-hours."]}}